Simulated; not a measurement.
{"step": "HF* → F* + H*", "covered_by": "F*, 14 in the cell, or 13.6 a nm²", "face": "Ir(111)", "about": "Part of a network of reactions for the thermal atomic layer deposition of Ir on itself. The slab was cut from the crystal at rev-vdW-DF2's lattice (a = 3.859 Å), and is 11.1 Å thick, with its lowest 67% of atoms held. In rev-vdW-DF2's tests of this slab with Cl, CO and an adatom, a finer k-mesh than the energies' moved an energy of adsorption by up to 0.02 eV (1.0%), a wider cell (where the site was the same) by 0.05 eV (2.3%), and more held layers by 0.06 eV (2.9%), where the percentages are of those energies' mean size.", "method": "Plane-wave PAW DFT in our DFT code. rev-vdW-DF2 made the structures and vibrations, from starts that learned potentials proposed, and r²SCAN+rVV10, optB88-vdW and RPBE are single points on those structures. optB88-vdW is close kin to rev-vdW-DF2, so their agreement shows little. RPBE has no dispersion, so it binds large fragments too weakly, to the slab and to each other. A star marks what is adsorbed. Energies are electronic, with no zero-point energy unless they say so. PET-MAD ran with D3 dispersion. The slab is Ir96, with its lowest 64 atoms held, in a cell of 1.03 nm² by 27.5 Å, with a dipole correction. Its k-mesh is 2×2 shifted for structures and 3×3 shifted for energies, which are extrapolated from a Gaussian smearing of 0.2 eV. Each energy had a search for lower electronic states. rev-vdW-DF2's also tested for a magnet, and the other methods have spin only where it found one. In a bond or a structure the slab's atoms are marked (s) and the layer's (l), and z is from the slab's highest atom under the layer alone. Atoms count as bonded within 1.22 times the sum of their covalent radii plus 0.1 Å, and hollows of different stacking aren't told apart. Wavenumbers are with the slab held still, so by the reduced mass the stretch of a bond to one of its atoms is too low, by up to about half where that atom is much the lighter. The layer is held still too, so the stretch of a heavy atom's bond to one of its light atoms can be several times too low. The layer's copies are spectators, and whatever the equation names is added to them. Every structure has that same count, which stay whole on the slab but are arranged anew, and its energy is taken against the layer alone, as its own search arranged it, which needn't be the lowest way. What is added can squeeze the spectators into the rest of a small cell, which can cost more than on a wide face at this coverage. Only a metal atom that is added, bare or in a complex, may bond to spectators, and not if one of its ligands is their like. Any other bond to one counts as another species, and so as another step. Whether such a layer would form, or last at a process's temperature, isn't tested here. Each reactant and product is at its lowest found, in a cell of its own with the whole layer.", "the_layer_alone_in_rev-vdW-DF2": {"copies_by_their_bonds": {"F to 1 Ir": 14}}, "search": "The learned potential PET-MAD began 18 scans and 40 guesses with the bonds half made, tried tops in 64 further arrangements of the spectators, and refined the lowest. DFT tried 2 of its lowest paths, and a lower one may exist. Moves between sites, of the spectators too, are taken to be faster than the step.", "known_errors": ["Against 15 barriers of small molecules on Ru, Rh, Ir and NiAl, derived from measurements (three are those of functionals that match molecular beams, one of them RPBE), the mean absolute error was 0.41 eV (46% of the mean size) in rev-vdW-DF2, 0.50 (55%) in r²SCAN+rVV10, 0.35 (39%) in optB88-vdW and 0.16 (18%) in RPBE. On average rev-vdW-DF2 put the 7 from the gas 0.56 eV (77%) too low, the 5 splittings on the surface 0.29 eV (31%) too low and the 3 recombinations 0.28 eV (22%) too high. In rev-vdW-DF2, 29 differences between them of over 0.2 eV (0.87 on average) were 58% off, and 86% had the right sign. So rev-vdW-DF2 missed our pass mark (0.2 eV and 25%, with differences under 50% off and 85% right in sign). RPBE met it. Trends between faces are barely tested. No measured case had a halogen, a precursor or a large ligand, or was on Mo or a silicide.", "That check is of clean faces. Among spectators only two values were checked, water's binding among O on Ru and CO's barrier to burning among O on Rh (with 0.44 of a layer, against the measured 0.5), and the mean absolute error was 0.18 eV (20% of the mean size) in rev-vdW-DF2, 0.33 (37%) in r²SCAN+rVV10, 0.18 (21%) in optB88-vdW and 0.27 (30%) in RPBE. These are too few for a pass.", "A lower arrangement may exist. A fragment that is no step's reactant has seldom had such a start.", "Of 161 random states and tops on covered faces, a search twice as long from another seed found one lower by over 0.1 eV for 29 (18%), by 1.12 eV at most, and only a higher one for 25. It found one for 1 of the 2 that had none.", "In 14 random cases with no spin in the narrower cells, VASP's r²SCAN+rVV10 gave the saddles' heights over their two ends within 0.008 eV of this program's on average (1.0% of their mean size), and 0.04 eV at worst."], "outcome": "On the lowest proposed path DFT couldn't converge this step's saddle, so the barrier is only an estimate, which may be too high or too low. The top is no stationary point: DFT relaxed it with its reacting coordinates held where PET-MAD's path was highest, and with springs on any other bond within the adsorbate that was about to part. ", "top_above_the_free_molecule_eV": {"clean": {"rev-vdW-DF2": 0.34, "r²SCAN+rVV10": 0.22, "optB88-vdW": 0.34, "RPBE": 0.74}}, "top_above_the_products_eV": {"clean": {"rev-vdW-DF2": 0.58, "r²SCAN+rVV10": 0.68, "optB88-vdW": 0.63, "RPBE": 0.62}}, "in_rev-vdW-DF2": {"apart": {"F*": "F to 1 Ir", "H*": "H to 1 Ir"}, "at_the_top": {"bonds_to_the_slab_Å": {"F1–Ir(s)": [1.99], "H2–Ir(s)": [1.71]}, "bader_charge_e": -0.2, "bader_charges_e": {"F1": -0.48, "H2": 0.28}, "work_function_eV": {"the_layer_alone": 8.56, "with_it": 8.53}, "wavenumbers_cm-1": "538i 208 297 559 804 1155", "to_the_nearest_spectators_Å": ["H2–F(l) 2.42", "F1–F(l) 2.63", "F1–F(l) 2.66"], "structure_Å": "F1 0.00 0.00 1.94; H2 -0.57 -1.24 1.44; Ir(s) 0.11 0.26 -0.03; Ir(s) -1.29 -2.05 0.12; F(l) -2.80 -2.15 1.68; F(l) 1.53 -2.14 1.90; F(l) -2.64 0.35 1.86"}}, "notes": ["HF* has no energy on this layer, as no calculation of it there had given one."], "run_times": ["a search for a fragment's layers with the learned potential PET-MAD (118 atoms): 2,085 s on 16 vCPUs (AMD EPYC).", "anneals by molecular dynamics, and relaxations with a learned potential, and not DFT (110 atoms): 94 s on one shared H100.", "relaxations with a learned potential, and not DFT (110 atoms): 1 s on one shared H100.", "rev-vdW-DF2 relaxation of a slab in our DFT code, 4 runs (110 atoms): 66 to 93 s each on 16 vCPUs (AMD EPYC).", "rev-vdW-DF2 single point on a slab in our DFT code, with a search for lower electronic states, 3 runs (110 to 112 atoms): 64 to 680 s each on 16 vCPUs (AMD EPYC).", "a search for a fragment's poses with the learned potential PET-MAD (98 atoms): 159 s on 16 vCPUs (AMD EPYC).", "a search for a step's saddles with the learned potential PET-MAD, 2 runs (98 to 112 atoms): 999 to 1,949 s each on 16 vCPUs (AMD EPYC).", "a search for a fragment's poses among spectators with the learned potential PET-MAD (112 atoms): 322 s on 16 vCPUs (Intel Xeon).", "rev-vdW-DF2 search for a saddle and its ends in our DFT code, with the learned potential PET-MAD choosing the steps (112 atoms): 3,010 s on 16 vCPUs (Intel Xeon).", "r²SCAN+rVV10 single point on a slab in our DFT code, with a search for lower electronic states, 2 runs (110 to 112 atoms): 309 to 391 s each on 16 vCPUs (AMD EPYC, Intel Xeon).", "optB88-vdW single point on a slab in our DFT code, with a search for lower electronic states, 2 runs (110 to 112 atoms): 61 to 147 s each on 16 vCPUs (AMD EPYC, Intel Xeon).", "RPBE single point on a slab in our DFT code, with a search for lower electronic states, 2 runs (110 to 112 atoms): 54 to 84 s each on 16 vCPUs (AMD EPYC).", "rev-vdW-DF2 force constants of an adsorbate by finite differences in our DFT code (112 atoms): 350 s on 16 vCPUs (AMD EPYC)."]}